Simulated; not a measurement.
{"formula": "WMoO6", "space_group": "Amm2", "property": "point defect", "of": {"defect": "Mo on W's site"}, "method": {"name": "HSE06 supercell at one k-point, with the atoms held where r²SCAN left them after a search in PBEsol, and corrected for its size", "program": "VASP 6.6.1, with our DFT code for the band gap and the permittivities, and pydefect 0.10.1 for the correction", "known_error": "This sort of defect wasn't checked systematically, but donors' levels deeper than 0.1 eV were 0.3 eV from measured ones on average, and anion vacancies' 0.5 eV."}, "notes": ["Charges from +4 to −2 were calculated, in a supercell of 64 atoms whose images lie 10.7 Å apart. There, at one mean-value k-point, away from Γ, VASP relaxed 20 defect structures with PBEsol, and then, with r²SCAN, the best at each charge that the defect held. A relaxation stops, often at its first step in the second functional, once it is predicted to gain under 4 meV more in the first or 8 meV in the second, and that gain is counted. One that runs out of steps may have up to 50 meV left. The size correction (after Kumagai and Oba) uses a static permittivity of 9 to 176 by axis.", "Where Mo has a partly filled d or f shell, its levels are less sure, since its structures and spins are r²SCAN's, and a hybrid too can misplace such a shell.", "An electron that might trap itself beside it wasn't sought. Only the nearest neighbours are listed, so longer bonds may be left out.", "In such a compound of Mo and W, HSE06's gap may be too wide as well as too narrow, and the levels' depths err with it.", "The remaining notes are on the crystal's structure and ground state.", "The gap in r²SCAN is typically 20 to 30% too narrow, by our tests."], "caution": "Some of these results are doubtful; see the notes after them.", "values": {"host_band_gap_eV": 2.73, "stable_charges": null, "transition_levels": [{"charges": "+3/0", "above_valence_band_eV": null, "below_conduction_band_eV": null}]}, "structure": {"cell": {"a": 7.364, "b": 5.512, "c": 5.559}, "sites": [["W", "2a", 0, 0, 0], ["Mo", "2b", 0.5, 0, 0.1482], ["O", "4c", 0.2509, 0, 0.0693], ["O", "4d", 0, 0.2455, 0.7965], ["O", "4e", 0.5, 0.2443, 0.3425]], "relaxed_in": "r²SCAN", "starting_structure": "a calculated one from the Materials Project"}, "ground_state": {"method": "r²SCAN", "program": "our DFT code", "energy_above_hull_meV_per_atom": 7, "magnetic_order": "none"}, "notes_on_the_results": {"notes": ["VASP then ran HSE06 on five of the defect's structures and on the perfect cell, with the atoms held. Those are the states that were stable in r²SCAN or might become so, and the hybrid hasn't tested any other charge. The valence-band top is the perfect cell's highest level, moved by r²SCAN's step from its k-point to the true top, and the gap of 2.7 eV is HSE06's by our DFT code. These values leave out spin–orbit coupling, which narrows the ground state's gap by 0.07 eV.", "The study in r²SCAN has these doubts. The closed shell at a charge of +2 came out unstable beside a stable open one, from whose structure it wasn't started. So a lower form or spin of it may have been missed, and its energy and levels aren't settled. The hybrid ran only on its structures, so a level beside a charge of +2 isn't settled here either.", "As the Fermi level rises through the gap, the defect's charge seems to go from +3 to 0. (+3/0) isn't settled, and came out 0.86 eV above the valence-band top and 1.87 eV below the conduction-band bottom. It takes more than one electron at once (negative U), and there the charge +2 lies 0.59 eV higher and +1 lies 0.76 eV higher. No negative state was found to be stable in the gap.", "Counting from the valence-band top, the study from r²SCAN's energies, in the same gap, has (+3/0) at 0.79 eV. Not all of that study's levels are settled.", "At a charge of 0, it has 4 O at 1.73 to 1.89 Å, where W had 4 O at 1.76 to 1.89 Å. At a charge of +3, with one unpaired electron and 90% of the atoms' spin on two O, it has 5 O at 1.74 to 2.10 Å, where W had 4 O at 1.76 to 1.89 Å (of which 1 O is now 2.25 Å away), and lies 0.7 Å off the site, and one O atom has moved 1.3 Å off its site.", "At a charge of +3, HSE06 leaves a force of 2.0 eV/Å, net of any in the perfect cell, on an atom, so that state might gain up to some tenths of an eV by relaxing.", "Another form of this crystal is 4 meV per atom lower, so this one may be unstable to a distortion that this supercell can't hold."]}, "run_times": {"this_property": ["Our DFT code, r²SCAN single point (8 atoms, 72 k-points): 5 s on 4 vCPUs (AMD EPYC).", "Our DFT code, HSE06 single point with band energies (8 atoms, 72 k-points, bands at 2 k-points): 24 s on 16 vCPUs (AMD EPYC).", "Our DFT code, r²SCAN single point with band energies (8 atoms, 200 k-points, bands at 4 k-points): 11 s on 4 vCPUs (AMD EPYC).", "Our DFT code, r²SCAN DFPT Γ-point phonons, permittivity and Born charges with their ground state (8 atoms, 128 k-points, further k-points of its own for the field's response): 18 s on 16 vCPUs (AMD EPYC).", "Our DFT code, r²SCAN DFPT Γ-point phonons with their ground state (8 atoms, 512 k-points): 22 s on 16 vCPUs (AMD EPYC).", "pydefect, finite-size charge corrections, 33 runs: 2 to 13 s each on 4 vCPUs (AMD EPYC), summing to 2.2 min.", "Its runs, timed or not, include those on the perfect crystal, and the semilocal search for the defect's structures."]}}